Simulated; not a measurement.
{"formula": "C13H16Ru", "space_group": "P-1", "property": "orbital make-up of the electronic states", "method": {"name": "r²SCAN+rVV10, with Löwdin's projections of the states", "program": "our DFT code", "known_error": "In our tests on 61 crystals, our DFT code and VASP agreed within 0.05 eV on a centre and 1 point on a share nine times in ten, but another choice of orbitals often changes a share by 10 to 60% of itself, and typically moves a centre by 0.1 eV, or by 0.3 for an early metal's d and 0.7 for a metal's p."}, "notes": ["Our DFT code projects the states on free atoms' orbitals, made orthogonal by Löwdin's method, and our own script averages over energy, so counts and shares are approximate.", "A shell's centre is the mean energy of the middle 80% of its filled states, over all its element's atoms, and its marks are the means around their 10% and 90% points. Its count includes its share of the bonds, so a formally empty shell has one too.", "Energies are from the valence-band top, and states are counted down to −12 eV, or −17 for C 2p. A shell may have gaps between its marks, so its centre is a mean and needn't be a level. Weight in a distant band can pull a mark far out, and the centre too.", "The shares of the highest filled and the lowest empty state are means over any states that are degenerate with them. Those within 0.3 eV can differ, since a flatter band nearby can outweigh that state.", "The rest of the states lies in shells that aren't named, such as most elements' outer s, or in no orbital, as between the atoms. Most metals' empty p shells aren't projected on, so their neighbours' counts and shares take in part of that weight.", "The remaining notes are on the crystal's structure and ground state.", "In a crystal of molecules, the gap in r²SCAN+rVV10 was typically 35 to 45% narrower than by G₀W₀ in our tests."], "values": {"filled_shells": {"Ru 4d": {"electrons_per_atom": 6.9, "centre_eV": -1.1, "lower_mark_eV": -5.1, "upper_mark_eV": -0.1}, "C 2p": {"electrons_per_atom": 3.1, "centre_eV": -5.79, "lower_mark_eV": -11.3, "upper_mark_eV": -2.1}, "H 1s": {"electrons_per_atom": 0.7, "centre_eV": -6.28, "lower_mark_eV": -10.4, "upper_mark_eV": -3.1}}, "shares_within_0.3_eV_of_the_valence_band_top_percent": {"Ru 4d": 64, "C 2p": 26, "H 1s": 4, "the rest": 6}, "shares_within_0.3_eV_of_the_conduction_band_bottom_percent": {"C 2p": 77, "Ru 4d": 12, "H 1s": 4, "the rest": 7}, "shares_of_the_highest_filled_state_percent": {"Ru 4d": 51, "C 2p": 39, "H 1s": 3, "the rest": 7}, "shares_of_the_lowest_empty_state_percent": {"C 2p": 72, "Ru 4d": 16, "H 1s": 3, "the rest": 8}}, "structure": {"cell": {"a": 7.555, "b": 8.201, "c": 8.397, "alpha": 90.34, "beta": 108.79, "gamma": 92.28}, "sites": [["Ru", "2i", 0.2287, 0.2423, 0.2642], ["C", "2i", 0.0111, 0.9415, 0.8001], ["C", "2i", 0.0099, 0.3017, 0.3773], ["C", "2i", 0.0777, 0.7893, 0.7733], ["C", "2i", 0.1453, -0.006, 0.3257], ["C", "2i", 0.164, 0.2375, 0.5034], ["C", "2i", 0.2197, 0.8351, 0.2936], ["C", "2i", 0.2262, 0.0812, 0.4797], ["C", "2i", 0.244, 0.4453, 0.1053], ["C", "2i", 0.2607, 0.3885, 0.9389], ["C", "2i", 0.3859, 0.2421, 0.9643], ["C", "2i", 0.4035, 0.4493, 0.2551], ["C", "2i", 0.4355, 0.186, 0.1449], ["C", "2i", 0.4919, 0.6946, 0.7218], ["H", "2i", 0.0379, 0.5782, 0.608], ["H", "2i", 0.0764, 0.0098, 0.9165], ["H", "2i", 0.1204, 0.3557, 0.8533], ["H", "2i", 0.1529, 0.7331, 0.3397], ["H", "2i", 0.1447, 0.5402, 0.0949], ["H", "2i", 0.1921, 0.7383, 0.8712], ["H", "2i", 0.2334, 0.3073, 0.6181], ["H", "2i", 0.1917, 0.8145, 0.1591], ["H", "2i", 0.344, 0.0315, 0.5755], ["H", "2i", 0.3162, 0.4887, 0.8797], ["H", "2i", 0.3163, 0.1416, 0.878], ["H", "2i", 0.3703, 0.8323, 0.3571], ["H", "2i", 0.3755, 0.7129, 0.6085], ["H", "2i", 0.4354, 0.545, 0.3514], ["H", "2i", 0.4857, 0.7253, 0.0656], ["H", "2i", 0.4955, 0.0663, 0.1668]], "relaxed_in": "r²SCAN+rVV10", "starting_structure": "a measured one from the Crystallography Open Database"}, "ground_state": {"method": "r²SCAN+rVV10", "program": "our DFT code", "energy_above_hull_meV_per_atom": 162, "magnetic_order": "none"}, "run_times": {"this_property": ["Our DFT code, r²SCAN+rVV10 single point with density of states (60 atoms, 48 k-points, 392-point k-mesh for the density of states): 73 s on 16 vCPUs (AMD EPYC)."]}}